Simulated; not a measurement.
{"formula": "CaPu(BO3)2", "space_group": "R-3", "property": "magnetic ordering temperature, exchange couplings and magnons", "method": {"name": "r²SCAN+U (U = 1 eV on Pu) fit to collinear orders' energies, with a classical Monte Carlo", "program": "The DFT code and UppASD 6.0.2", "known_error": "Our tests had too few crystals with such spins to give its error."}, "notes": ["These values belong to the calculated collinear order, which may well not be the real one, and another order would have others.", "The couplings are from the energies of collinear orders, with the relaxed crystal held. 14 runs were made, in cells of up to 40 atoms. The k-meshes have 24 to 49 points.", "The Curie–Weiss temperature is much rougher than an ordering temperature, and can have the wrong sign where couplings compete.", "With the same couplings, quantum spins S would have mean-field and Curie–Weiss temperatures (S + 1)/S times as large as these classical ones.", "With a U the couplings and magnons may still be too strong. Classical spins order too low, which can hide that in the temperature.", "The remaining notes are on the crystal's structure and ground state.", "r²SCAN+U can choose the wrong magnetic order, or give one to a crystal that really has none."], "caution": "Some of these results are doubtful; see the notes after them.", "values": {"curie_temperature_K": null}, "structure": {"cell": {"a": 4.987, "c": 17.053}, "sites": [["Ca", "3a", 0, 0, 0], ["Pu", "3b", 0, 0, 0.5], ["B", "6c", 0, 0, 0.2484], ["O", "18f", 0.0123, 0.282, 0.2478]], "relaxed_in": "r²SCAN+U (U = 1 eV on Pu)", "starting_structure": "a calculated one from the Alexandria database"}, "ground_state": {"method": "r²SCAN+U", "program": "dft", "energy_above_hull_meV_per_atom": 51, "magnetic_order": "ferromagnetic", "kind_of_order_is_decided_in_this_method": false}, "notes_on_the_results": {"notes": ["Because of the f moments of Pu, none of the figures below is given as a value.", "They are fitted to E = −Σ J e·e over pairs of unit vectors, so a positive J favours parallel spins. There are 4 couplings, out to 8.6 Å, which take in those of longer bonds. Of the couplings, 1 is too small to tell from none, and taken as none. The fit misses the energies by 0.00 meV per spin, where those energies span 1.1 meV per spin. The spins are Pu 4.0 μB, by the orders' net moments. Spin–orbit coupling is left out, and the functional describes the f moments of Pu badly, so what follows may be far from the truth.", "The chief couplings in meV, each with the first atom's number of such neighbours: Pu–Pu +0.27 (6 at 4.99 Å), 0.00 (6 at 6.37 Å), 0.00 (6 at 8.64 Å).", "All of one atom's couplings add up to: Pu +1.65 meV.", "In the model this order is stable against every small turn, so no spiral, canting or other order lies lower.", "In a classical Monte Carlo (UppASD) it orders at 3.6 K, against 6.4 K in mean field. In one direction its order has next to no stiffness, since its layers or chains are hardly coupled or since couplings cancel, and a lone layer or chain of such spins never quite orders. So the Monte Carlo's figure is only an estimate: the temperature at which the order spreads across the finite sample that was simulated, or across one of its layers. Whether and where the real crystal orders would depend on its anisotropy and on quantum fluctuations, which are left out. The Curie–Weiss temperature is +6.4 K for these classical spins.", "Magnons, by UppASD's linear spin-wave theory without anisotropy: their band is 1.2 meV wide, and the stiffness D of ħω = Dq² is 1.5 meV Å², the geometric mean of three principal values that run from 0.13 to 5.2. That is an exchange stiffness A of 0.02 pJ/m.", "The remaining notes are on the crystal's structure and ground state.", "The ground state's moments on plutonium are the spins alone, without the orbital moments that spin–orbit coupling brings. The real moments on plutonium, and their order, may be quite different, or they may vanish.", "The magnetic order is undecided, since the lowest states are too close to rank with confidence."]}, "run_times": {"this_property": ["r²SCAN+U single point, 12 runs (spin-polarised): from 8 s (20 atoms, 40 k-points) to 82 s (40 atoms, 24 k-points) on 16 vCPUs, summing to 8.6 min.", "r²SCAN+U single point, 2 runs (20 atoms, 49 k-points, spin-polarised): 36 to 59 s each on 4 vCPUs (Intel Xeon).", "UppASD, classical Heisenberg Monte Carlo temperature scan with the model's ground state and spin waves (1 spin and 9 couplings per cell, supercells of some thousands of spins): 24 s on 16 vCPUs (AMD EPYC).", "Together these used 2.5 vCPU-hours."]}}